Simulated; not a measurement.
{"formula": "DyAg(C2O4)(SO4)·H2O", "space_group": "C2/m", "property": "band gap under pressure", "method": {"name": "r²SCAN+rVV10, from cells of slightly less and more volume with the shape and atoms relaxed, at 0 K", "program": "our DFT code", "known_error": "In our tests of r²SCAN on nine mostly stiff crystals without moments, the gap's dE/d ln V was on average 1.0 eV from the measured one and its dE/dP 7 meV per GPa, though a soft crystal's error per GPa can be many times that; none of those tests used our PAW files with 4f in the core."}, "notes": ["With 4f held in the core, the band edges are those of the other electrons, and the real crystal may have a 4f level between them.", "The remaining notes are on the crystal's structure and ground state.", "Dy is calculated as trivalent, with its 4f electrons held in the core, so their moment and levels are left out. Its PAW file is pslibrary's, regenerated with an added f projector that was set by agreement with VASP.", "r²SCAN+rVV10 puts Cu's and Ag's filled d levels too high, so such a compound's gap is typically 0.8 to 1.5 eV too narrow, and can close."], "caution": "Some of these results are doubtful; see the notes after them.", "values": {"gap_slope_with_pressure_meV_per_GPa": -50.7, "gap_slope_with_log_volume_eV": 3.25, "least_direct_gap_slope_with_log_volume_eV": 3.5, "hydrostatic_bulk_modulus_GPa": 64.1}, "structure": {"cell": {"a": 13.518, "b": 6.853, "c": 8.991, "beta": 116.37}, "sites": [["Ag", "4i", 0.0822, 0, 0.1675], ["Dy", "4i", 0.2443, 0, 0.7626], ["H", "4i", 0.3036, 0, 0.4815], ["H", "4i", 0.4169, 0, 0.642], ["C", "4g", 0, 0.3899, 0], ["C", "4i", 0.018, 0, 0.4303], ["S", "4i", 0.3286, 0, 0.2034], ["O", "4i", 0.0564, 0, 0.7162], ["O", "4i", 0.1199, 0, 0.4726], ["O", "4i", 0.2564, 0, 0.0222], ["O", "4i", 0.3366, 0, 0.6014], ["O", "4i", 0.4447, 0, 0.2394], ["O", "8j", 0.0901, 0.3081, 0.0889], ["O", "8j", 0.1985, 0.3267, 0.7216]], "relaxed_in": "r²SCAN+rVV10", "starting_structure": "a calculated one from the Materials Project"}, "ground_state": {"method": "r²SCAN+rVV10", "program": "our DFT code", "energy_above_hull_meV_per_atom": 53, "band_gap_eV": 3.24, "magnetic_order_without_4f_moments": "none"}, "notes_on_the_results": {"notes": ["With 2% less and more volume (steps of 0.02 in ln V), and the shape and atoms relaxed, the pressure changes by +1.36 and −1.21 GPa, which is a bulk modulus of 64.1 GPa. Each 1% of volume changes a by 0.33%, b by 0.25% and c by 0.50%, and the angles too.", "The r²SCAN+rVV10 gap changes by −68 meV when squeezed and by +62 meV when stretched, so dE/d ln V is 3.25 eV and dE/dP is −50.7 meV per GPa.", "The least direct gap changes by −69 meV when squeezed and by +71 meV when stretched, so its dE/d ln V is 3.50 eV and its dE/dP is −54.6 meV per GPa.", "Its elastic constants didn't settle whether the structure is mechanically stable, and these results are for it with its symmetry kept."]}, "run_times": {"this_property": ["Our DFT code, r²SCAN+rVV10 relaxation in a fixed cell, 7 runs (32 atoms, 120 k-points): from 25 s (3 steps) to 49 s (7 steps) on 16 vCPUs (AMD EPYC), summing to 4.3 min.", "Our DFT code, r²SCAN+rVV10 single point with band energies, 3 runs (32 atoms, 30 k-points, bands at 48 k-points): 13 to 17 s each on 16 vCPUs (AMD EPYC), summing to 44 s.", "Together these used 81 vCPU-minutes."]}}